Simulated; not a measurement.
{"formula": "Mg3Fe3O8", "space_group": "R-3m", "property": "band gap", "method": {"name": "HSE06, without phonons or spin–orbit coupling", "program": "The DFT code, with its own PAW data", "known_error": "In our tests on 44 magnetic insulators of 3d metals, HSE06 missed the measured gap, mostly an edge of absorption, by 0.7 eV on average, and was usually too wide."}, "notes": ["HSE06 can hold up moments and open a false gap in a compound that is really a metal, as many with one d electron or a mixed valence are.", "The remaining notes are on the crystal's structure and ground state.", "r²SCAN+U can choose the wrong magnetic order, or give one to a crystal that really has none."], "caution": "The crystal's structure or ground state is in some doubt; see the notes after the results.", "structure": {"cell": {"a": 5.906, "c": 14.484}, "sites": [["Mg", "9d", 0.5, 0, 0.5], ["Fe", "3a", 0, 0, 0], ["Fe", "6c", 0, 0, 0.3689], ["O", "6c", 0, 0, 0.2421], ["O", "18h", 0.1555, 0.8445, 0.0801]], "relaxed_in": "r²SCAN+U (U = 2.5 eV on Fe)", "starting_structure": "a calculated one from the Alexandria database"}, "values": {"band_gap_eV": 0.32, "gap_type": null, "least_direct_gap_eV": null, "sizes_of_the_largest_moments_within_atomic_spheres_μB": {"Fe": 3.95, "O": 0.22}}, "ground_state": {"method": "r²SCAN+U", "program": "dft", "energy_above_hull_meV_per_atom": 52, "band_gap_eV": 0.0, "magnetic_order": "ferrimagnetic", "kind_of_order_is_decided_in_this_method": false}, "notes_on_the_results": {"notes": ["By itself the majority spin has a gap of 3.06 eV, and the minority spin one of 0.32.", "The band edges were sought over the whole zone, but the least direct gap wasn't.", "HSE06's state is the lowest that the DFT code found in a search among other orbitals, spin states and valences, in the ground state's cell and magnetic order.", "It lies 4.7 meV per atom below the state that HSE06 reaches without a search, which has no gap.", "Its orbitals appear to be complex ones, which carry currents even without spin–orbit coupling, since the DFT code gave up the symmetry between k and −k for them.", "Exact exchange can favour those in a structure that is held symmetric, whereas a distortion might favour real orbitals, with another gap.", "The search can miss a lower state, and doesn't try orders of the charges or orbitals that need a larger cell.", "The gap is from a k-mesh of 125 points, and changes by under 1% on one of 343.", "The remaining notes are on the crystal's structure and ground state.", "The magnetic order is undecided, since the lowest states are too close to rank with confidence.", "The crystal comes out as a metal with its U, which suits insulators: a U favours moments, and an order of charges or orbitals that would open a gap can be missed."]}, "run_times": {"this_property": ["HSE06 single point (14 atoms, 5×5×5 k-mesh, spin-polarised): 24 s on 16 vCPUs (Intel Xeon).", "HSE06 search for a lower state of the electrons (14 atoms, 5×5×5 k-mesh, spin-polarised): 25 min on 16 vCPUs (Intel Xeon).", "HSE06 single point with a search for the band edges (14 atoms, 5×5×5 k-mesh, spin-polarised): 6.2 min on 16 vCPUs (Intel Xeon).", "HSE06 single point with a search for the band edges, on a denser k-mesh (14 atoms, 7×7×7 k-mesh, spin-polarised): 6.9 min on 16 vCPUs (Intel Xeon).", "Together these used 10 vCPU-hours."]}}